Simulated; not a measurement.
{"formula": "EuCo2(AsO4)2", "space_group": "R-3", "property": "magnetic ground state among collinear orders", "method": {"name": "r²SCAN+U (U = 2.3 eV on Co)", "program": "dft", "known_error": "On oxides and halides with a U in our tests, it told rightly whether a magnet has a net moment or is an antiferromagnet in 158 of 184, missed measured ordered moments by 0.3 μB on average, and gave an order to 10 of 11 that really have none. Its competing phases and elements may have used any of our builds. Put on one zero, their energies agreed within 0.13 meV per atom in nine of ten, but about one magnetic run in fifty ended in another state."}, "notes": ["The moments are spins alone, and a site's is that within a sphere whose radius is about 0.4 of its atom's shortest bond.", "A label such as O1 counts that element's sites, in the structure's order.", "The polarisation is averaged over about 0.1 eV.", "Moments that are too large can reverse the polarisation's sign, as they do in iron.", "r²SCAN can make the volume of a compound of divalent Eu 5% too small.", "Going by its formulas, the lowest mixture of competing phases holds more trivalent Eu than the crystal does. r²SCAN binds that ion too weakly, and so puts the crystal too low against that mixture, by up to about 50 meV per atom."], "caution": "Some of these results are doubtful; see the notes after them.", "values": {"magnetic_order": "ferrimagnetic", "kind_of_order_is_decided_in_this_method": false, "net_moment_μB_per_formula_unit": 0.99, "magnetisation_T": 0.073, "site_moments_μB": {"Eu": 6.87, "Co": -2.61, "O1": -0.03, "O2": -0.06}, "spin_polarisation_at_fermi_level_percent": 91, "list_of_orders": [{"order": "the ground state's order (spins opposed in none of the Co–Co pairs at 2.90 Å and all of the Co–Eu pairs at 3.78 Å)", "energy_meV_per_magnetic_atom": -5.5}, {"order": "spins opposed in 1/3 of the Co–Co pairs at 2.90 Å and all of the Co–Eu pairs at 3.78 Å", "energy_meV_per_magnetic_atom": -3.7}, {"order": "spins opposed in 1/3 of the Co–Co pairs at 2.90 Å and none of the Co–Eu pairs at 3.78 Å", "energy_meV_per_magnetic_atom": -1.6}, {"order": "parallel spins", "energy_meV_per_magnetic_atom": 0}, {"order": "spins opposed in all of the Co–Co pairs at 2.90 Å and none of the Co–Eu pairs at 3.78 Å", "energy_meV_per_magnetic_atom": 2.9}]}, "structure": {"cell": {"a": 4.996, "c": 21.935}, "sites": [["Eu", "3a", 0, 0, 0], ["Co", "6c", 0, 0, 0.1725], ["As", "6c", 0, 0, 0.4195], ["O", "6c", 0, 0, 0.344], ["O", "18f", 0.0012, 0.3524, 0.7775]], "relaxed_in": "r²SCAN+U (U = 2.3 eV on Co)", "starting_structure": "a calculated one from the Open Quantum Materials Database"}, "ground_state": {"method": "r²SCAN+U", "program": "dft", "energy_above_hull_meV_per_atom": 62}, "notes_on_the_results": {"notes": ["By their coarse meshes of k-points, the list's energies can be several meV off.", "Another structure of this formula, one built by analogy in space group P-1, lies 25 meV per atom below the crystal.", "The magnetic order is undecided, since the lowest states are too close to rank with confidence. One of them has opposed spins and no net moment, and the values are for another. Spins are parallel out to 2.90 Å, and opposed in all of the Co–Eu pairs at 3.78 Å and in all at 4.56 Å.", "This is the lowest state found from 13 collinear starts. The list's distances and energies, per Eu or Co atom, are from rougher runs with fewer k-points, on the structure relaxed from parallel spins. With the full k-points, and relaxed only where that promised a gain, this state lies 5.2 meV per Eu or Co atom below parallel spins. Relaxing this order promised next to no gain, so its structure is the one to which the parallel start relaxed. The list leaves out further states, from +2.7 up.", "The Co ions lie on a symmetry axis and, by a rough count from the net moment, may have their d level partly filled. Uniform strains that split it led to no clearly lower state, but no run started from a Jahn–Teller distortion that alternates from ion to ion. So r²SCAN+U could have missed a gap that needs such a distortion, or an order of the orbitals or charges.", "The electrons with a U may settle in several states, and this is the lowest that a search found in this cell.", "It isn't a half-metal: the minority spin has a gap of 3.17 eV, but the Fermi level lies 0.21 eV above it. r²SCAN puts europium's filled 4f states too high, which often closes a gap, and then makes its magnetic order and spin polarisation unreliable. In that functional the crystal's electrons nearly fill whole bands, so the real one may well be a semiconductor."]}}